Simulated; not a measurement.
{"subject": "A step of wet etching: the Si–Si bond of Si(NH₂)₃–SiH₃, attacked in water by peracetic acid, as an oxidant, with 3 further water molecules", "context": "The cluster is a free molecule that stands for one site of silicon-rich nitride, with no lattice to hold it. The etchant is met in mixtures of HF, H₂O₂ and acetic acid. Clusters and etchants are crossed systematically, so this needn't be a workable etch, and one step's rate isn't a film's etch rate.", "cluster_smiles": "N[Si:1](N)(N)[SiH3:2]", "etchant_smiles": "[OH:3][O:4]C(C)=O", "numbered_atoms": "1 is the centre, 2 leaves it, and 3 or an atom like it attacks, and parts from 4. Protons on N, O, S and halogens are free to move, so the names are of the starting forms.", "total_charge": 0, "method": {"search": "A learned potential (OrbMol-v2), with a correction for the solvent that we fitted to DFT, searched at random for the complexes, intermediates and saddles, with protons passing directly or by way of the other molecules. It kept only paths on which the named etchant breaks the named bond, though a water may bind the centre too, and which leave the cluster's other bonds whole. So an attack by another of the molecules, on another bond or on a capping group may be faster. Most of that search ran on a quicker network that we taught to copy the potential, which then refined the lowest. All structures are closed shells, so no path by way of radicals, or of the solid's own electrons and holes, was searched.", "structures_and_vibrations": "B3LYP-D4 in PySCF, in a C-PCM continuum of water with SMD's radii (but at least 2 Å for metals), then converged the lowest candidates, followed each saddle downhill to both its ends by relaxations in short steps, and gave the vibrations, by differences of its forces. Its basis is def2-SVP on H to F, and def2-TZVP on heavier atoms without the main groups' f functions, with diffuse functions on N, chalcogens and halogens. Every structure, vibration and energy here is from DFT or beyond. ", "energies": "Final energies are single points by PySCF, in the def2-TZVPD basis with density fitting, in SMD's continuum of water at 25 °C, with SMD18's radii for Br and I and at least 2 Å for each metal. Elements past Kr have def2's scalar-relativistic core potentials, and there is no other relativity, no spin–orbit coupling and no counterpoise correction. The second continuum is C-PCM, with 1.2 times the van der Waals radii (1.32 Å for H, and at least 2.4 Å for metals) and no surface tensions. The values in a vacuum are on the same structures. There most ions with two or more negative charges don't bind their last electrons, which only the basis holds in. CCSD(T) is a composite estimate of its basis limit in a vacuum, with ωB97M-V's solvation energy added: Hartree–Fock in quadruple zeta, MP2's correlation extrapolated from triple and quadruple zeta (both by PySCF), and Psi4's DLPNO-CCSD(T) less its local MP2 in triple zeta, with its normal cut-offs, but for a tight one on pairs and looser ones on triples. The bases are jun-cc-pV(n+d)Z for H, B to F and Al to Cl, cc-pwCVnZ for the d block, and aug-cc-pwCVnZ less its highest diffuse shell for the heavier p block, with core potentials from Cu on. The d block's outer cores and the heavier p block's d shells are correlated, and other cores are frozen. On 14 small reactions of ours, the local approximation was 0.014 eV (0.6% of their mean size) from canonical CCSD(T) on average, and at most 0.04 eV (3%), and bound every complex a little too weakly.", "charges_and_bond_orders": "Charges, Wiberg's bond orders (both in intrinsic atomic orbitals) and frontier levels are ωB97M-V's in SMD. Atoms are numbered by their lines in that point's own structure, and angles are in degrees.", "free_energies": "A free energy adds to each method's energy the zero-point and thermal terms of a rigid rotor and harmonic oscillator, with Grimme's free-rotor entropy for soft modes, at 1 mol/L. Each state is the lowest arrangement that was found for it, with no symmetry number or entropy of conformers, so values are for one bond. Changes of conformer and of hydrogen bonds, the moves of protons away from an intermediate's centre or within the reactants' and products' complexes, and a metal's uptake of water are all taken to be fast.", "barriers_and_rates": "The barrier is the largest rise in free energy along the path, from the separate reactants, their complex, or any intermediate that is reached before that rise's top. B3LYP-D4, with estimated thermal terms, judges which minima off the path are so reached. But where such a minimum seemed deep enough to raise the barrier, and its way in lay within about 30 kJ/mol of that top, ωB97M-V at 25 °C settles it for all methods. Every method's barrier is along the path that is lowest by ωB97M-V, which needn't be its own lowest. Rates are Eyring's, with no tunnelling or recrossing. The continuum is that of pure water at 25 °C at every temperature, which is a rough stand-in for a hot or concentrated bath, and its own entropy is counted in the energy. Bringing molecules together costs a gas's entropy here, so a barrier from the separate reactants probably grows too fast with temperature, by roughly 15 kJ/mol in 100 K, and these rates give no reliable activation energy."}, "known_errors": "These calculations missed their check against measurements, in every method. On 31 measured rates of molecules in water, ωB97M-V's barriers are 13 kJ/mol (17%) off on average, which is over a hundredfold in rate. It orders 49 of 53 clearly different pairs of molecules' rates rightly, but its differences are about as far off as the measured ones are large. Against 19 etch rates of Si, Ge and their compounds, each taken as one site's barrier, it's 27 kJ/mol (30%) off, and orders only 16 of 21 clear pairs rightly, so it doesn't predict selectivities. Its 22 activation energies are 30 kJ/mol (51%) too low on average. No molecule tested an oxidation, fluoride's attack on Si, or any bond of Si or Ge but Si–O, and nothing tested HfO₂, ZrO₂, a low-k film or any III–V compound but AlN. For Si–Si and Si–H bonds, ωB97M-V's barriers are 4 kJ/mol (5%) off on average against five etch rates of silicon, in baths with no oxidant. In our oxidations by peroxides, ωB97M-V is on average 14 kJ/mol (about 12% of the barrier) above CCSD(T) at 100 highest saddles whose O–O is over 1.7 Å, by up to 49, but on average level with it at 292 shorter ones. So a barrier with a long O–O is probably too high, and its choice between two mechanisms with unlike O–O lengths is unreliable. The products' complex is the lowest oxidised form that was found, which may lie further steps beyond the last saddle. In our own tests, three new searches in place of the one, with an earlier and less thorough way of following them up, moved 102 barriers by 4 kJ/mol (6%) on average, 13 of them by over 10, and by at most 26. Converging and vibrating the structures again in a triple-zeta basis on every atom moved 21 smaller cases' barriers by 1.2 kJ/mol (1.4%) on average, and by at most 4. The forces leave out the grid's response. Adding it, on a finer grid, moved 34 structures' free energies by 0.3 kJ/mol on average (0.4% of a typical barrier), and by at most 3.", "separate_reactants": {"about": "The zero of every level is the cluster alone at 1 mol/L, and the etchant together with its waters at 1 mol/L, each in the continuum.", "cluster": {"centre": "Si2", "centre's_charge": 1.4, "centre's_neighbours": [{"atoms": "Si2–Si5", "group": "SiH₃, which leaves", "length_ang": 2.356, "bond_order": 0.89, "charge": 0.28}, {"atoms": "Si2–N1", "group": "NH₂", "length_ang": 1.723, "bond_order": 0.83, "charge": -1.05, "hydrogen_bonds_accepted": 0, "angle_from_the_leaving_atom": 105}, {"atoms": "Si2–N3", "group": "NH₂", "length_ang": 1.723, "bond_order": 0.83, "charge": -1.05, "hydrogen_bonds_accepted": 0, "angle_from_the_leaving_atom": 107}, {"atoms": "Si2–N4", "group": "NH₂", "length_ang": 1.727, "bond_order": 0.79, "charge": -1.05, "hydrogen_bonds_accepted": 0, "angle_from_the_leaving_atom": 116}], "highest_filled_eV": -9.046, "lowest_empty_eV": 1.002, "imaginary_modes_counted_as_real_per_cm": ["25i"]}, "etchant_with_its_waters": {"molecules": "C₂H₄O₃ + 3 H₂O", "highest_filled_eV": -11.032}}, "mechanism": "oxidation in several steps", "lowest_path_found": [{"point": "the reactants' complex", "molecules": "Si₂H₉N₃ + C₂H₄O₃ + 3 H₂O", "free_energy_at_25_C_kJ_per_mol": {"ωB97M-V": 16.0, "PBE0-D3(BJ)": 6.2, "r²SCAN-D4": 8.3, "LC-ωPBE-D3(BJ)": 12.5, "ωB97M-V in C-PCM": 32.1}, "energy_without_thermal_terms_by_ωB97M-V_kJ_per_mol": -47.1, "centre": "Si2", "centre's_charge": 1.39, "centre's_neighbours": [{"atoms": "Si2–Si5", "group": "SiH₃, which leaves", "length_ang": 2.353, "bond_order": 0.9, "charge": 0.3}, {"atoms": "Si2–N1", "group": "NH₂", "length_ang": 1.743, "bond_order": 0.78, "charge": -0.98, "hydrogen_bonds_accepted": 1, "angle_from_the_leaving_atom": 106}, {"atoms": "Si2–N3", "group": "NH₂", "length_ang": 1.737, "bond_order": 0.79, "charge": -1.0, "hydrogen_bonds_accepted": 1, "angle_from_the_leaving_atom": 114}, {"atoms": "Si2–N4", "group": "NH₂", "length_ang": 1.738, "bond_order": 0.78, "charge": -1.01, "hydrogen_bonds_accepted": 1, "angle_from_the_leaving_atom": 114}]}, {"point": "saddle 1", "what": "Between the two ends of its descents, Si2–O6 forms.", "unstable_mode_per_cm": "87i", "that_mode_mostly_changes": ["Si2–O6"], "free_energy_at_25_C_kJ_per_mol": {"ωB97M-V": 35.8, "PBE0-D3(BJ)": 34.3, "r²SCAN-D4": 31.3, "LC-ωPBE-D3(BJ)": 33.5, "ωB97M-V in C-PCM": 46.2}, "energy_without_thermal_terms_by_ωB97M-V_kJ_per_mol": -33.0, "centre": "Si2", "centre's_charge": 1.34, "centre's_neighbours": [{"atoms": "Si2–Si5", "group": "SiH₃, which leaves", "length_ang": 2.341, "bond_order": 0.93, "charge": 0.34}, {"atoms": "Si2–N1", "group": "NH₂", "length_ang": 1.702, "bond_order": 0.88, "charge": -1.02, "hydrogen_bonds_accepted": 0, "angle_from_the_leaving_atom": 122}, {"atoms": "Si2–N3", "group": "NH₂", "length_ang": 1.769, "bond_order": 0.74, "charge": -1.01, "hydrogen_bonds_accepted": 1, "angle_from_the_leaving_atom": 101}, {"atoms": "Si2–N4", "group": "NH₃", "length_ang": 1.859, "bond_order": 0.56, "charge": -0.78, "hydrogen_bonds_accepted": 0, "angle_from_the_leaving_atom": 114}, {"atoms": "Si2–O6", "group": "O(O)", "length_ang": 2.364, "bond_order": 0.19, "charge": -0.57, "hydrogen_bonds_accepted": 1, "angle_from_the_leaving_atom": 83}]}, {"point": "intermediate 1", "what": "an adduct", "molecules": "Si₂C₂H₁₃N₃O₃ + 3 H₂O", "free_energy_at_25_C_kJ_per_mol": {"ωB97M-V": -19.3, "PBE0-D3(BJ)": -22.4, "r²SCAN-D4": -31.7, "LC-ωPBE-D3(BJ)": -18.9, "ωB97M-V in C-PCM": -8.5}, "energy_without_thermal_terms_by_ωB97M-V_kJ_per_mol": -97.1, "centre": "Si2", "centre's_charge": 1.38, "centre's_neighbours": [{"atoms": "Si2–Si5", "group": "SiH₃, which leaves", "length_ang": 2.372, "bond_order": 0.86, "charge": 0.3}, {"atoms": "Si2–N1", "group": "NH₃", "length_ang": 2.015, "bond_order": 0.42, "charge": -0.78, "hydrogen_bonds_accepted": 0, "angle_from_the_leaving_atom": 93}, {"atoms": "Si2–N3", "group": "NH₂", "length_ang": 1.751, "bond_order": 0.77, "charge": -1.0, "hydrogen_bonds_accepted": 1, "angle_from_the_leaving_atom": 121}, {"atoms": "Si2–N4", "group": "NH₂", "length_ang": 1.755, "bond_order": 0.76, "charge": -0.99, "hydrogen_bonds_accepted": 1, "angle_from_the_leaving_atom": 120}, {"atoms": "Si2–O6", "group": "O(O)", "length_ang": 1.817, "bond_order": 0.51, "charge": -0.55, "hydrogen_bonds_accepted": 0, "angle_from_the_leaving_atom": 83}]}, {"point": "saddle 2", "what": "Between the two ends of its descents, Si2–O7 forms, Si5–O6 forms, Si2–Si5 breaks and O6–O7 breaks.", "unstable_mode_per_cm": "457i", "that_mode_mostly_changes": ["O6–O7", "Si5–O6"], "free_energy_at_25_C_kJ_per_mol": {"ωB97M-V": 4.0, "PBE0-D3(BJ)": -8.1, "r²SCAN-D4": -35.4, "LC-ωPBE-D3(BJ)": 18.5, "ωB97M-V in C-PCM": 13.4}, "energy_without_thermal_terms_by_ωB97M-V_kJ_per_mol": -66.4, "centre": "Si2", "centre's_charge": 1.47, "centre's_neighbours": [{"atoms": "Si2–Si5", "group": "SiH₃, which leaves", "length_ang": 2.446, "bond_order": 0.69, "charge": 0.33}, {"atoms": "Si2–N1", "group": "NH₃", "length_ang": 1.967, "bond_order": 0.45, "charge": -0.77, "hydrogen_bonds_accepted": 0, "angle_from_the_leaving_atom": 91}, {"atoms": "Si2–N3", "group": "NH₂", "length_ang": 1.718, "bond_order": 0.82, "charge": -1.04, "hydrogen_bonds_accepted": 0, "angle_from_the_leaving_atom": 115}, {"atoms": "Si2–N4", "group": "NH₂", "length_ang": 1.748, "bond_order": 0.75, "charge": -1.0, "hydrogen_bonds_accepted": 1, "angle_from_the_leaving_atom": 123}, {"atoms": "Si2–O6", "group": "O(O)", "length_ang": 1.744, "bond_order": 0.59, "charge": -0.56, "hydrogen_bonds_accepted": 0, "angle_from_the_leaving_atom": 70}, {"atoms": "Si2–O7", "group": "O(C)(O)", "length_ang": 2.866, "bond_order": 0.05, "charge": -0.33, "hydrogen_bonds_accepted": 0, "angle_from_the_leaving_atom": 100}], "other_changing_bonds": [{"atoms": "Si5–O6", "length_ang": 2.458, "bond_order": 0.18}, {"atoms": "O6–O7", "length_ang": 1.627, "bond_order": 0.73}]}, {"point": "the products' complex", "molecules": "Si₂H₁₂N₃O₂⁺ + C₂H₃O₂⁻ + 2 H₂O", "free_energy_at_25_C_kJ_per_mol": {"ωB97M-V": -605.1, "PBE0-D3(BJ)": -581.2, "r²SCAN-D4": -597.6, "LC-ωPBE-D3(BJ)": -601.8, "ωB97M-V in C-PCM": -588.3}, "energy_without_thermal_terms_by_ωB97M-V_kJ_per_mol": -694.0, "centre": "Si2", "centre's_charge": 1.78, "centre's_neighbours": [{"atoms": "Si2–Si5", "group": "SiH₃(O), which leaves", "length_ang": 3.139, "bond_order": 0, "charge": 1.03}, {"atoms": "Si2–N1", "group": "NH₃", "length_ang": 1.956, "bond_order": 0.46, "charge": -0.77, "hydrogen_bonds_accepted": 0}, {"atoms": "Si2–N3", "group": "NH₂", "length_ang": 1.708, "bond_order": 0.85, "charge": -1.04, "hydrogen_bonds_accepted": 0}, {"atoms": "Si2–N4", "group": "NH₃", "length_ang": 1.969, "bond_order": 0.43, "charge": -0.76, "hydrogen_bonds_accepted": 0}, {"atoms": "Si2–O6", "group": "O(Si)", "length_ang": 1.661, "bond_order": 0.65, "charge": -1.03, "hydrogen_bonds_accepted": 0}, {"atoms": "Si2–O11", "group": "OH", "length_ang": 1.658, "bond_order": 0.73, "charge": -0.91, "hydrogen_bonds_accepted": 1}]}], "barrier": {"at_25_C_kJ_per_mol": {"ωB97M-V": 35.8, "PBE0-D3(BJ)": 34.3, "r²SCAN-D4": 31.3, "LC-ωPBE-D3(BJ)": 37.4, "ωB97M-V in C-PCM": 46.2}, "range_over_the_methods_kJ_per_mol": 14.9, "that_range_as_percent_of_ωB97M-V's_barrier": 42, "by_ωB97M-V_it_runs": "from the separate reactants to saddle 1", "its_parts_by_ωB97M-V_kJ_per_mol": {"energy_in_a_vacuum": -18.5, "the_continuum": -14.5, "zero_point_energy": 13.4, "thermal_enthalpy": -1.7, "minus_T_times_entropy": 57.1}, "the_same_rise_by_the_structures'_B3LYP-D4_kJ_per_mol": 31.9}, "rates": [{"celsius": 25, "barrier_by_ωB97M-V_kJ_per_mol": 35.8, "log10_of_the_rate_per_second_with_1_mol_per_L_of_etchant": {"ωB97M-V": 6.5, "PBE0-D3(BJ)": 6.8, "r²SCAN-D4": 7.3, "LC-ωPBE-D3(BJ)": 6.2, "ωB97M-V in C-PCM": 4.7}, "log10_of_the_dilute_rate_constant_from_the_separate_reactants_by_ωB97M-V_L_per_mol_s": 6.5}, {"celsius": 80, "barrier_by_ωB97M-V_kJ_per_mol": 46.7, "log10_of_the_rate_per_second_with_1_mol_per_L_of_etchant": {"ωB97M-V": 6.0, "PBE0-D3(BJ)": 6.2, "r²SCAN-D4": 6.6, "LC-ωPBE-D3(BJ)": 6.3, "ωB97M-V in C-PCM": 4.4}}], "net_reaction": {"about": "That bond's reaction with the neutral reagent, between separate molecules in the continuum with no explicit water, each at 1 mol/L but for water, which is pure. The path's own products may differ from these, as by taking up water. Against eight measured equilibria, ωB97M-V's net reactions are 28 kJ/mol (109%) too favourable for the four in which HF replaces a borate's OH, and 6 (47%) off on average for the rest.", "smiles": "CC(=O)OO + N[Si](N)(N)[SiH3] >> CC(=O)O + N[Si](N)(N)O[SiH3]", "free_energy_at_25_C_kJ_per_mol": {"ωB97M-V": -550.7, "PBE0-D3(BJ)": -520.9, "r²SCAN-D4": -530.0, "LC-ωPBE-D3(BJ)": -540.0, "CCSD(T)": -556.8, "ωB97M-V in C-PCM": -550.3}, "energy_without_thermal_terms_by_ωB97M-V_kJ_per_mol": -564.7}, "starts_in_the_search": 7202, "series": ["Si–SiH₃, with H or NH₂ on the centre, in which what changes is the number of NH₂ groups on the centre", "Si(NH₂)₃–SiH₃ with each etchant"], "structures_ang": {"the separate cluster": ["N -1.488 -0.746 0.813", "Si -0.305 0.210 0.003", "N 0.025 1.766 0.665", "N -0.851 0.567 -1.597", "Si 1.698 -1.021 0.151", "H -2.474 -0.488 0.800", "H -1.377 -1.754 0.900", "H -0.626 2.532 0.494", "H 0.435 1.847 1.593", "H -1.258 -0.184 -2.152", "H -0.305 1.189 -2.191", "H 2.717 -0.473 -0.790", "H 1.503 -2.456 -0.203", "H 2.305 -0.989 1.514"], "the reactants' complex": ["N -1.328 -0.988 0.370", "Si 0.003 -1.758 -0.451", "N 1.217 -0.535 -0.680", "N -0.431 -2.257 -2.058", "Si 0.692 -3.530 0.935", "O -0.604 0.077 2.728", "O -0.353 1.439 2.376", "C 0.953 1.697 2.101", "C 1.130 3.135 1.720", "O 1.819 0.851 2.139", "O -2.074 2.327 0.040", "O 0.001 1.767 -1.702", "O -1.359 0.063 -3.512", "H -2.086 -1.612 0.655", "H -1.744 -0.185 -0.111", "H 1.933 -0.754 -1.376", "H 1.686 -0.216 0.170", "H -1.197 -2.931 -2.120", "H 0.333 -2.597 -2.647", "H 1.173 -3.042 2.257", "H 1.808 -4.272 0.287", "H -0.415 -4.496 1.181", "H -0.872 -0.335 1.823", "H 2.068 3.506 2.154", "H 1.213 3.178 0.622", "H 0.281 3.753 2.038", "H -1.327 2.171 -0.583", "H -1.699 2.102 0.906", "H 0.672 2.439 -1.895", "H 0.496 0.986 -1.321", "H -0.919 0.774 -3.002", "H -1.069 -0.758 -3.044"], "saddle 1": ["N 0.055 1.710 -1.899", "Si -0.332 0.139 -1.369", "N -0.226 -0.872 -2.816", "N 1.062 -0.704 -0.474", "Si -2.456 -0.428 -0.566", "O -0.231 1.382 0.640", "O -1.041 1.068 1.784", "C -0.594 0.072 2.547", "C -1.480 -0.157 3.736", "O 0.410 -0.581 2.294", "O -0.334 -3.589 -2.080", "O 3.432 0.923 -0.633", "O 2.150 2.289 1.351", "H 4.221 0.501 -0.263", "H 0.420 1.869 -2.834", "H 0.648 -0.815 -3.347", "H -0.991 -0.749 -3.481", "H 1.964 -0.201 -0.629", "H 0.908 -0.692 0.553", "H -3.207 -1.147 -1.632", "H -2.378 -1.340 0.606", "H -3.246 0.770 -0.184", "H 1.223 1.973 1.128", "H -2.286 0.583 3.800", "H -1.908 -1.168 3.656", "H -0.862 -0.123 4.646", "H -0.326 -2.630 -2.352", "H 1.192 -1.677 -0.771", "H 0.103 2.526 -1.298", "H -1.081 -3.661 -1.466", "H 2.124 3.252 1.250", "H 3.066 1.478 0.103"], "intermediate 1": ["N -0.740 1.155 2.235", "Si -0.109 1.213 0.323", "N -1.688 0.630 -0.157", "N 1.143 0.052 0.727", "Si 0.358 3.536 0.428", "O 0.479 1.396 -1.386", "O 0.372 0.179 -2.182", "C 1.563 -0.320 -2.556", "C 1.376 -1.516 -3.445", "O 2.632 0.155 -2.227", "O 0.851 -2.598 -0.162", "O -1.516 -1.623 2.855", "O -1.869 -2.167 0.180", "H -1.543 1.769 2.405", "H -1.031 0.199 2.518", "H -1.952 0.815 -1.124", "H -2.485 0.835 0.445", "H 1.351 -0.118 1.710", "H 0.955 -1.657 0.158", "H 1.777 3.845 0.092", "H -0.494 4.321 -0.509", "H 0.113 4.089 1.792", "H -0.952 -2.479 0.006", "H 1.596 -1.207 -4.480", "H 2.099 -2.290 -3.154", "H 0.353 -1.909 -3.397", "H 1.231 -3.143 0.543", "H 2.023 0.197 0.232", "H -0.012 1.451 2.892", "H -1.713 -1.897 1.923", "H -1.816 -1.193 -0.015", "H -2.354 -1.722 3.329"], "saddle 2": ["N 0.240 0.180 -2.851", "Si -0.627 -0.214 -1.130", "N -1.996 -0.911 -1.899", "N 0.756 -1.168 -0.648", "Si -0.812 2.175 -0.639", "O -1.287 0.032 0.465", "O -1.758 -1.304 1.266", "C -1.211 -1.399 2.459", "C -1.676 -2.632 3.197", "O -0.410 -0.603 2.938", "O 2.793 0.541 0.244", "O 2.602 1.789 -2.172", "O 1.502 1.396 2.586", "H 0.499 -0.669 -3.368", "H -0.366 0.724 -3.473", "H -2.765 -1.277 -1.345", "H -1.966 -1.327 -2.826", "H 2.088 -0.094 -0.063", "H 0.633 -1.734 0.191", "H 0.070 2.693 0.439", "H -0.420 2.911 -1.882", "H -2.203 2.608 -0.341", "H 1.060 2.233 2.379", "H -2.446 -3.185 2.645", "H -0.801 -3.279 3.362", "H -2.064 -2.323 4.179", "H 2.409 0.924 1.066", "H 1.219 -1.737 -1.357", "H 1.109 0.733 -2.715", "H 2.708 1.462 -1.242", "H 0.774 0.737 2.624", "H 2.345 2.719 -2.087"], "the products' complex": ["N -0.536 1.303 1.363", "Si 0.137 -0.527 1.512", "N -0.403 -0.610 3.130", "N 0.816 -2.370 1.649", "Si -2.367 -1.384 -0.176", "O -0.835 -1.003 0.252", "O -0.904 2.035 -1.389", "C -0.183 1.471 -2.254", "C -0.837 0.685 -3.377", "O 1.092 1.502 -2.237", "O 1.667 -0.090 1.046", "O 2.320 -0.924 -1.607", "O 2.255 2.317 0.008", "H 0.007 1.983 1.904", "H -0.550 1.634 0.378", "H -0.265 -1.412 3.739", "H 1.787 2.109 -0.854", "H 1.206 -2.677 0.753", "H 0.087 -3.046 1.896", "H -2.379 -1.736 -1.614", "H -3.277 -0.233 0.058", "H -2.854 -2.542 0.617", "H -1.503 1.381 1.697", "H -0.424 0.997 -4.348", "H -0.595 -0.382 -3.246", "H -1.928 0.807 -3.378", "H -0.840 0.163 3.623", "H 2.182 -0.797 -0.646", "H 1.565 -2.472 2.342", "H 1.908 -0.115 -1.982", "H 1.796 3.089 0.370", "H 1.857 0.845 0.769"]}, "run_times": ["search by a learned potential (OrbMol-v2) plus a model of solvation (32 atoms): 1,005 s on 32 vCPUs (AMD EPYC).", "convergence of saddles, with the descents to their ends, by B3LYP-D4 in C-PCM water, in PySCF, 2 runs (32 atoms): 720 to 1,259 s each on 16 vCPUs (AMD EPYC, Intel Xeon).", "relaxation of the lowest candidates by B3LYP-D4 in C-PCM water, in PySCF, 3 runs (32 atoms): 489 to 614 s each on 16 vCPUs (AMD EPYC, Intel Xeon).", "vibrations by B3LYP-D4 in C-PCM water, in PySCF, 5 runs (32 atoms): 710 to 930 s each on 32 vCPUs (AMD EPYC).", "search by a learned potential (OrbMol-v2) plus a model of solvation, 3 runs (14 to 18 atoms): 30 to 634 s each on 16 vCPUs (AMD EPYC).", "relaxation of the lowest candidates by B3LYP-D4 in C-PCM water, in PySCF, 5 runs (8 to 18 atoms): 30 to 290 s each on 4 vCPUs (AMD EPYC, Intel Xeon).", "vibrations by B3LYP-D4 in C-PCM water, in PySCF, 3 runs (8 to 14 atoms): 50 to 216 s each on 4 vCPUs (AMD EPYC).", "vibrations by B3LYP-D4 in C-PCM water, in PySCF, 2 runs (15 to 18 atoms): 116 to 214 s each on 16 vCPUs (AMD EPYC).", "search by a learned potential (OrbMol-v2) plus a model of solvation, 2 runs (8 to 9 atoms): 22 to 279 s each on 4 vCPUs (AMD EPYC).", "def2-TZVPD single points in PySCF, in four functionals in SMD water, and in ωB97M-V also in C-PCM and a vacuum, 5 runs (32 atoms): 792 to 987 s each on 8 vCPUs (AMD EPYC, Intel Xeon).", "def2-TZVPD single points in PySCF, in four functionals in SMD water, and in ωB97M-V also in C-PCM and a vacuum, 5 runs (8 to 18 atoms): 44 to 325 s each on 4 vCPUs (AMD EPYC)."]}